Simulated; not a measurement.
{"formula": "SrPd2In2", "space_group": "I4/mmm", "property": "relaxed structure and formation energy", "method": {"name": "r²SCAN", "program": "dft", "known_error": "On alloys and other crystals with few anions or none in our tests, it missed measured formation enthalpies by 0.05 eV per atom and volumes by 1.5% on average. Its competing phases and elements may have used any of our builds. Put on one zero, their energies agreed within 0.13 meV per atom in nine of ten, but about one magnetic run in fifty ended in another state."}, "notes": ["A learned potential took the relaxation's first steps, and DFT finished it. No distortion of lower symmetry was looked for, except any that an order of spins or orbitals brings, so the crystal may be unstable against one.", "The hull is built from a list of measured and predicted phases of these elements, in the same method. Most of those were relaxed by a learned potential and then loosely by DFT, which in a few left the potential's cell as it was.", "In our tests the cohesive energies of 22 transition metals missed by 0.4 eV per atom on average, and a compound carries its elements' errors in proportion.", "The states at the Fermi level are averaged over about 0.1 eV.", "A label such as Pd1 counts that element's sites, in the structure's order.", "The formation energy is relative to fcc Sr (ferromagnetic in r²SCAN, unlike the real metal; the moments lower that metal by about 8 meV per Sr atom), fcc Pd (ferromagnetic in r²SCAN, unlike the real metal; the moments lower that metal by about 10 meV per Pd atom) and tetragonal In."], "values": {"formation_energy_eV_per_atom": -0.673, "energy_above_hull_meV_per_atom": 37, "cohesive_energy_eV_per_atom": 3.63, "band_gap_eV": 0.0, "states_at_fermi_level_per_eV_per_atom": 0.41, "unenhanced_sommerfeld_coefficient_mJ_per_K2_per_mol_of_atoms": 0.98, "density_g_per_cm3": 7.47, "volume_Å3_per_atom": 23.56, "magnetic_order": "none", "dimensions_of_bonding": 3, "is_polar": false, "nearest_neighbours_Å": {"Pd–In": 2.64, "Sr–Pd": 3.45}, "neighbours": {"Sr": "8 Pd (4 at 3.45 and 4 at 3.60 Å) and 8 In (4 at 3.54 and 4 at 3.67 Å)", "Pd1": "4 In at 2.67 Å, 4 Pd at 3.32 Å and 4 Sr at 3.45 Å", "Pd2": "5 In (1 at 2.64 and 4 at 2.75 Å), 1 Pd at 2.86 Å and 4 Sr at 3.60 Å", "In1": "4 Pd at 2.75 Å, 4 In at 3.32 Å and 4 Sr at 3.67 Å", "In2": "5 Pd (1 at 2.64 and 4 at 2.67 Å) and 4 Sr at 3.54 Å"}, "lowest_mixture_of_other_formulas": [{"formula": "SrPd3In2", "space_group": "P6mm", "share_of_atoms": 0.6, "formation_energy_eV_per_atom": -0.719, "structure_is_from": "our own calculations"}, {"formula": "SrPdIn2", "space_group": "Cmcm", "share_of_atoms": 0.4, "formation_energy_eV_per_atom": -0.697, "structure_is_from": "the Materials Project"}], "energy_above_that_mixture_meV_per_atom": 37}, "structure": {"cell": {"a": 4.692, "c": 21.404}, "sites": [["Sr", "4e", 0, 0, 0.1319], ["Pd", "4d", 0, 0.5, 0.25], ["Pd", "4e", 0, 0, 0.4332], ["In", "4c", 0, 0.5, 0], ["In", "4e", 0, 0, 0.3097]], "relaxed_in": "r²SCAN", "before_relaxation": {"source": "a calculated one from the Alexandria database", "space_group": "I4/mmm", "cell": {"a": 4.736, "c": 21.583}, "sites": [["Sr", "4e", 0, 0, 0.1326], ["Pd", "4d", 0, 0.5, 0.25], ["Pd", "4e", 0, 0, 0.4331], ["In", "4c", 0, 0.5, 0], ["In", "4e", 0, 0, 0.3102]]}}, "notes_on_the_results": {"notes": ["Another structure of this formula, one from Alexandria in space group P4/nmm, lies 13 meV per atom below the crystal. That structure has a formation energy of −0.686 eV per atom and 23.5 Å³ per atom, and is listed with 10 atoms in its primitive cell. On its own mesh of k-points, that structure's gap is zero in r²SCAN.", "No lower state came from starting with parallel spins."]}, "run_times": {"relaxation_and_ground_state": ["The learned potential PET-MAD, first guess at the structure, which DFT may not use (10 atoms): 13 s on 4 vCPUs (AMD EPYC).", "r²SCAN single point, 5 runs (10 atoms): from 9 s (128 k-points, light settings) to 23 s (512 k-points) on 4 vCPUs (Intel Xeon), summing to 81 s.", "r²SCAN relaxation (10 atoms, 243 k-points, 4 steps): 7 s on 16 vCPUs (AMD EPYC).", "r²SCAN single point with band energies (10 atoms, 243 k-points, bands at 127 k-points): 10 s on 16 vCPUs (Intel Xeon).", "Together these used 11 vCPU-minutes."]}}